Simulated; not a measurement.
{"formula": "KAu(SO4)2", "space_group": "C2/c", "property": "dielectric response", "method": {"name": "r²SCAN perturbation theory, at 0 K", "program": "dft", "known_error": "In our tests against measurements, in r²SCAN, electronic permittivities under 5, in transition metals' compounds, were typically 10% off (4 crystals), and static ones under 20 were 4% off (85, mostly measured at room temperature)."}, "notes": ["The indices and the reflectance, at normal incidence, hold well below the gap and above the vibrations, and the polarisability is by Clausius and Mossotti's relation. A single permittivity is a mean over directions, and the single index and the reflectance follow from the mean electronic permittivity. The principal indices are listed lowest first, and the birefringence is their spread.", "Tensors have x along a and y in the plane of a and b, and a Born tensor is that of the atom at its site's listed position, with a row for each direction of the field. An element's sites are numbered in the structure's order.", "The listed frequencies are harmonic, at Γ and transverse, with each degenerate set given once. Stability away from Γ wasn't calculated.", "The values leave out spin–orbit coupling.", "The remaining notes are on the crystal's structure and ground state.", "In our tests on compounds of Rh, Ir, Pd, Pt or Au with oxygen or a halogen, the gap in r²SCAN was typically 30 to 50% narrower than HSE06's, which may itself be too wide."], "structure": {"cell": {"a": 11.157, "b": 7.267, "c": 9.462, "beta": 118.41}, "sites": [["K", "4e", 0, 0.4759, 0.25], ["Au", "4a", 0, 0, 0], ["S", "8f", 0.199, 0.0174, 0.861], ["O", "8f", 0.1142, 0.112, 0.2171], ["O", "8f", 0.1479, 0.2017, 0.8207], ["O", "8f", 0.1581, 0.4881, 0.5844], ["O", "8f", 0.1731, 0.064, 0.495]], "relaxed_in": "r²SCAN", "starting_structure": "a measured one from the Crystallography Open Database"}, "values": {"static_permittivity": 5.96, "electronic_permittivity": 3.19, "ionic_permittivity": 2.77, "refractive_index": 1.79, "principal_refractive_indices": [1.507, 1.808, 2.008], "birefringence": 0.502, "reflectance_below_the_gap": 0.08, "electronic_polarisability_Å3_per_formula_unit": 17.0, "static_permittivity_tensor": [[6.63, 0, -1.11], [0, 4.05, 0], [-1.11, 0, 7.19]], "electronic_permittivity_tensor": [[3.59, 0, -0.38], [0, 2.27, 0], [-0.38, 0, 3.71]], "born_charges_e": [{"site": "K", "mean": 1.35, "tensor": [[1.45, 0, 0.17], [0, 1.41, 0], [0.05, 0, 1.21]]}, {"site": "Au", "mean": 2.23, "tensor": [[2.73, -0.38, -0.24], [0.03, 0.83, 0.27], [-0.58, 0.85, 3.13]]}, {"site": "S", "mean": 3.62, "tensor": [[3.28, 0.82, -1.52], [-0.14, 2.59, -0.04], [0.28, 1.05, 4.98]]}, {"site": "O1", "mean": -1.42, "tensor": [[-0.49, 0.01, 0.16], [-0.01, -0.84, 0.15], [-0.54, 0.72, -2.95]]}, {"site": "O2", "mean": -1.14, "tensor": [[-0.81, -0.21, 0.19], [0.19, -1.46, 0.11], [-0.05, -0.16, -1.16]]}, {"site": "O3", "mean": -1.38, "tensor": [[-2.02, 0.07, 0.03], [-0.15, -0.77, -0.04], [-0.35, 0.01, -1.36]]}, {"site": "O4", "mean": -1.45, "tensor": [[-2.04, 0.31, 1.17], [0.08, -0.63, -0.2], [0.92, -0.23, -1.69]]}], "infrared_active_frequencies_cm-1": [49, 79, 80, 100, 102, 124, 131, 139, 153, 161, 184, 194, 206, 244, 289, 303, 334, 353, 406, 409, 527, 534, 566, 573, 644, 656, 687, 688, 810, 817, 878, 891, 1149, 1160, 1325, 1326], "permittivity_that_each_adds": [0.1, 0.09, 0.0, 0.16, 0.32, 0.27, 0.32, 0.01, 0.02, 0.0, 0.23, 0.01, 0.03, 0.0, 0.0, 0.22, 0.0, 0.05, 0.01, 0.0, 0.07, 0.01, 0.11, 0.0, 0.01, 0.01, 0.03, 0.01, 0.46, 0.01, 0.08, 0.0, 0.05, 0.02, 0.02, 0.02], "other_optical_frequencies_cm-1": [81, 85, 101, 109, 117, 128, 136, 146, 158, 171, 182, 265, 276, 298, 304, 384, 399, 523, 528, 556, 559, 610, 617, 656, 660, 874, 893, 897, 944, 1168, 1180, 1329, 1332], "highest_polar_longitudinal_frequency_cm-1": 1349}, "ground_state": {"method": "r²SCAN", "program": "dft", "energy_above_hull_meV_per_atom": 0, "magnetic_order": "none"}, "notes_on_the_results": {"notes": ["Of the 2.77 that the ions add to the mean permittivity, 0.46 comes from the vibration at 810 cm⁻¹ (kinetic energy 67% O and 33% S), 0.32 from that at 131 cm⁻¹ (45% O, 34% K and 11% S) and 0.32 from that at 102 cm⁻¹ (84% K). The lowest vibration that adds 0.1 or more is at 100 cm⁻¹ (53% K, 25% Au and 19% O), and adds 0.16. The polar vibrations' mean frequency, weighted by what each adds and taken over inverse squares, is 155 cm⁻¹. That leaves out those under 79 cm⁻¹, which together add only 0.10.", "The lowest optical vibration's kinetic energy is 73% Au and 26% O, and the highest one's 55% O and 45% S.", "The structure's symmetry forbids piezoelectricity."]}, "run_times": {"this_property": ["r²SCAN DFPT Γ-point phonons, permittivity and Born charges with their ground state (24 atoms, 48 k-points, further k-points of its own for the field's response): 2.0 min on 16 vCPUs (Intel Xeon)."]}}